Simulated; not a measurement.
{"property": "structure and energy of a dislocation's core", "host": "Rh", "host_structure": "fcc", "dislocation": "1/2⟨110⟩ 60° dislocation", "burgers_vector": "1/2⟨110⟩, 2.67 Å long", "line": "⟨110⟩", "glide_plane": "{111}", "series": "The 1/2⟨110⟩ 60° dislocation by host and by form, and the dislocations of Rh.", "cell": "A periodic cell of 210 atoms, 2.7 Å long along the line, has two straight dislocations of opposite sign. Each lies 24 Å from the nearest other, and the cell was strained to cancel its mean normal stresses across the line, which leaves shear stresses of up to 1.8 GPa. Like dislocations repeat every 41 Å on a glide plane, which makes a split or spread core narrower than a lone one.", "method": "Plane-wave PAW DFT, at 0 K, with no vibrations or spin–orbit coupling. Every run has a cutoff of 330 eV (the middle of its fade, and below the program's default for many elements), with the DFT code's larger frozen core for Rh, and Gaussian smearing of 0.25 eV. PBEsol relaxed the structures, at its own lattice. The values in r²SCAN and RPBE are single points on those, scaled to each one's own volume. Each supercell's energy follows the DFT code's search for lower electronic states, magnetic ones included. Forces are under 0.005 eV/Å on a 1×1×6 k-mesh that is shifted by a quarter step. The final energies are on nine shifted meshes, of 1×1×14 in PBEsol, r²SCAN and RPBE. Their mean stands for one with 3×3 points across the line, and twice as many along it as each has.", "search": "Classical potentials, fitted to other crystals of this sort or to this one, relaxed 60 starts from elasticity, some after heating. DFT relaxed 2 of their lowest results. Only neutral cells of this period were tried.", "definition": "Energies are for each Å of one dislocation, as the mean of the two. The excess is over the same atoms in the perfect crystal, and depends on this cell. The core's energy is that less the array's anisotropic elastic energy, for unsplit dislocations with a core radius of b. So it includes the splitting, whose width this cell sets. The excess volume is the cell's over the crystal's for the same atoms, at the crystal's length along the line. It includes the change that would cancel the final meshes' mean normal stresses across the line, by linear elasticity.", "known_errors": "Three cores were compared with electron micrographs, within a check that failed on semiconductors. r²SCAN makes Al's Lomer core compact, as seen. In PBEsol, Ti's prismatic edge is 7% too narrow, and the partials of Al's 60° dislocation are 24% too far apart (18–36% by other fits, with 30% allowed). Energies, bond lengths and all other cores, including every bcc one, are unchecked. In 8 split or spread cores, a cell with about a third fewer atoms raised the core's energy by 0.02 eV/Å (13%) on average, so a lone dislocation's is probably much lower, as the cell squeezes the splitting. Those tests of size had coarser k-meshes. The structure and its widths are from the relaxation's coarse mesh. In 58 tests of r²SCAN, PBEsol and RPBE on small cells, these settings gave forces within 0.5% of those at 600 eV with the default cores.", "excess_energy_eV_per_ang": {"PBEsol": 1.52, "r²SCAN": 1.451, "RPBE": 1.292}, "agreement": "They span 0.228 eV/Å, or 16% of their mean size.", "in_PBEsol": {"core_energy_eV_per_ang": 0.243, "elastic_energy_eV_per_ang": 1.277, "prefactor_K_eV_per_ang": 0.763, "excess_volume_ang3_per_ang": 2.5, "crystal": {"lattice_ang": {"a": 3.781}, "stiffness_GPa": {"C11": 465, "C12": 206, "C44": 209}}}, "structure_in_PBEsol": {"about": "z is along the line, and y normal to {111}. The atoms nearest to a core are given as element, x, y and z in Å from its middle, and Löwdin charge in e (less the cell's mean).", "cell_ang": [[40.69, 0.0, -0.67], [1.2, 26.22, 0.69], [0.0, 0.0, 2.67]], "one of the two cores": {"atoms_unlike_the_crystal's_by_common_neighbour_analysis_in_2.67_ang_of_line": {"hcp": 7, "other": 3}, "least_and_greatest_Voronoi_volume_percent_over_the_crystal's": [-3.2, 7.3], "x_ang_at_which_the_edge_component's_slip_reaches_10_25_50_75_and_90_percent": [-9.9, -5.7, -1.5, 4.7, 9.3], "atoms": ["Rh -0.70 -0.92 0.07 -0.01", "Rh 1.52 -0.89 1.36 -0.01", "Rh -2.90 -0.95 1.44 -0.01", "Rh 3.75 -0.88 2.59 -0.01", "Rh -0.18 1.31 1.54 0.00", "Rh 2.25 1.33 0.25 0.00", "Rh -2.67 1.30 0.19 -0.01", "Rh -5.08 -0.90 0.12 -0.01", "Rh 5.99 -0.86 1.11 -0.01", "Rh 4.68 1.38 1.72 -0.01", "Rh -5.21 1.36 1.52 -0.01", "Rh -7.29 -0.78 1.46 -0.01", "Rh 8.23 -0.75 2.31 -0.01", "Rh 7.14 1.43 0.65 -0.01", "Rh -7.67 1.46 0.18 0.00", "Rh -9.53 -0.65 0.13 -0.01", "Rh 10.50 -0.64 0.89 0.00", "Rh 9.53 1.51 2.08 0.00", "Rh -10.06 1.57 1.52 0.00", "Rh -11.80 -0.55 1.47 0.00", "Rh 0.07 -3.12 1.30 0.01", "Rh 2.30 -3.10 2.58 0.00", "Rh -2.16 -3.14 0.01 0.00", "Rh 12.78 -0.56 2.17 0.00", "Rh 4.54 -3.07 1.17 0.00", "Rh -4.40 -3.11 1.37 0.00", "Rh 11.88 1.59 0.76 0.00", "Rh -6.64 -3.02 0.06 0.00", "Rh -1.11 3.44 0.32 0.00", "Rh 6.80 -3.00 2.41 0.00", "Rh 1.34 3.46 1.70 0.00", "Rh -12.43 1.66 0.17 0.00", "Rh -14.09 -0.48 0.13 0.00", "Rh -3.56 3.45 1.62 0.00", "Rh 3.77 3.49 0.46 0.01", "Rh -8.88 -2.90 1.41 0.00", "Rh 9.06 -2.90 0.98 0.00", "Rh 15.08 -0.49 0.81 0.00", "Rh -5.98 3.54 0.26 0.00", "Rh 6.21 3.54 1.95 0.00"]}}, "run_times": ["PBEsol relaxations of a clean dipole's atoms and cell, in the DFT code, 2 runs (210 atoms): 1,614 to 1,819 s each on 16 vCPUs (AMD EPYC).", "PBEsol single point of a clean dipole, with a search for lower electronic states, in the DFT code, 9 runs (210 atoms): 43 to 51 s each on one H100.", "r²SCAN single point of a clean dipole, with a search for lower electronic states, in the DFT code, 9 runs (210 atoms): 73 to 84 s each on one H100.", "RPBE single point of a clean dipole, with a search for lower electronic states, in the DFT code, 9 runs (210 atoms): 42 to 48 s each on one H100."]}